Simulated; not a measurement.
{"reaction": "Pt(EtCp)Me3 → Pt(EtCp)Me2 + Me", "what": "Loss of Me from (ethylcyclopentadienyl)trimethylplatinum as a radical, in the gas", "ligands": {"EtCp": "ethylcyclopentadienyl", "Me": "methyl"}, "about": "Each species is calculated as one uncharged molecule in vacuum, in its lowest form found, whatever its form in a real solid, liquid or vapour. Molecules are chosen to fill series, and some have never been made.", "series": ["Loss of Me from PtMe3Z as a radical, in the gas"], "method": {"program": "The DFT code, in Gaussian basis sets, with all electrons and scalar relativity (X2C).", "structures": "Shapes, conformers and spins were searched with the learned potential OrbMol-v2. The lowest few of each spin were then relaxed in PBE0-D3(BJ), which also gave the harmonic vibrations. That used x2c-TZVPPall on C and H, and the energies' basis on other atoms.", "energies": "Single points on those structures, each with a search for lower electronic states, in x2c-TZVPPall (quadruple zeta from K on) with added diffuse functions, and with no counterpoise correction. Open shells are unrestricted, and so is a singlet where that lowers it. Each species has the spin that is lowest in ωB97M-V, which is the main method. ωB97M(2) is a double hybrid. Its second-order term can fail badly for a partly filled d shell, above all in the first row.", "CCSD(T)": "On restricted Hartree–Fock orbitals, in x2c-TZVPPall, plus MP2's change on going to x2c-QZVPPall with added diffuse functions. Hf to Hg instead have cc-pwCVTZ-PP and cc-pwCVQZ-PP, with core potentials. The valence is correlated, with any shells just under it, and the rest is frozen. It isn't extrapolated to a complete basis.", "thermal_terms": "An ideal gas at 1 bar, of rigid rotors with PBE0-D3(BJ)'s unscaled harmonic vibrations. The entropy of modes under about 100 cm⁻¹ is damped by Grimme's formula. Only one conformer counts, so entropies and free energies of floppy molecules are rough. All the methods share these terms, and the spin–orbit shift.", "charges_and_bond_orders": "Intrinsic charges and spin populations come from the DFT code's own form of intrinsic atomic orbitals, and bond orders are Wiberg–Mayer indices in similar orbitals.", "spin_orbit_coupling": "Its shift is that of self-consistent two-component PBE0, in a triple-zeta basis with spin–orbit core potentials on heavy atoms. A light degenerate radical has its first-order lowering instead, and a free F, Cl or Br atom has its hydride's shift plus that lowering (an atom's from the DFT code's built-in PBE atom)."}, "check_against_measurements": "This reaction counts as unchecked, as the check had too few cases like it. On 30 measured transition metals' bond enthalpies (nearly all to F, Cl or methyl, and none of them to Zr or Hf), ωB97M-V is off by a mean of 18 kJ/mol (4.8%), and passes the marks that were set beforehand.", "check_of_the_search": "Of 139 random reactions that were searched again, with 2.5 times the effort and other random starts, 0 of 263 species and 2 of 32 saddles came out over 4 kJ/mol lower. The largest fall in a barrier was 41 kJ/mol (13%). The reaction enthalpies moved by a mean of 0.1 kJ/mol (0.04%). That leaves out 1 whose repeat hadn't ended.", "products_less_reactants": {"enthalpy_at_298_K_kJ_per_mol": {"ωB97M-V": 216.3, "PBE0-D3(BJ)": 211.6, "r²SCAN-D4": 200.6, "ωB97M(2)": 230.4, "CCSD(T)": 225.8}, "agreement": "The 5 values agree on its sign. They span 30 kJ/mol, or 14% of ωB97M-V's.", "its_parts_kJ_per_mol": {"ωB97M-V electronic energy": 235.8, "spin–orbit shift": -1.6, "PBE0-D3(BJ) zero-point energy": -24.4, "heating to 298 K": 6.5}, "PBE0-D3(BJ)_entropy_at_298_K_J_per_mol_K": 178, "ωB97M-V_Gibbs_energy_at_1_bar_kJ_per_mol": {"298 K": 163, "500 K": 128, "700 K": 93}, "D3(BJ)_dispersion's_part_of_PBE0's_value_kJ_per_mol": 15.5}, "the_broken_bond_in_PBE0-D3(BJ)": {"ligand": "Me", "distances_Å": {"Pt–C": 2.052}, "bond_order": 0.71, "relaxed_force_constant_N_per_m": 252, "ligand's_intrinsic_charge_e": -0.21, "ligand's_Bader_charge_e": -0.12, "electronic_energy_to_part_the_unrelaxed_fragments_kJ_per_mol": 292, "their_relaxation_afterwards_kJ_per_mol": {"the rest": -29, "the ligand": -32}}, "ceilings_on_the_rate": {"method": "A rough ceiling, as no path was searched: the equilibrium constant, times the rate at which the two products would rejoin if every collision of hard spheres 5 Å across did so, and at most kT/h. A barrier to rejoining, a change of spin or the need to line up makes the real rate lower, perhaps by powers of ten. It's the forward rate alone, in the high-pressure limit, so a small molecule at a reactor's pressure can be far slower, and a surface far faster. The rates aren't checked against measurements, and an error of 10 kJ/mol changes one 8-fold at 300 °C. The methods share their entropies, whose error can be tenfold too, and isn't in the spread.", "200 °C": {"log10_of_the_rate_per_s": {"ωB97M-V": -4.6, "PBE0-D3(BJ)": -4.1, "r²SCAN-D4": -2.9, "ωB97M(2)": -6.2, "CCSD(T)": -5.7}, "spread_across_methods_in_powers_of_ten": 3.3, "in_ωB97M-V": {"set_by": "the products' parting", "ΔH_kJ_per_mol": 217, "log10_of_the_prefactor_of_exp(−ΔH/RT)_per_s": 19.3}}, "300 °C": {"log10_of_the_rate_per_s": {"ωB97M-V": -0.5, "PBE0-D3(BJ)": -0.1, "r²SCAN-D4": 0.9, "ωB97M(2)": -1.8, "CCSD(T)": -1.4}, "spread_across_methods_in_powers_of_ten": 2.7, "in_ωB97M-V": {"set_by": "the products' parting", "ΔH_kJ_per_mol": 217, "log10_of_the_prefactor_of_exp(−ΔH/RT)_per_s": 19.3}}, "400 °C": {"log10_of_the_rate_per_s": {"ωB97M-V": 2.4, "PBE0-D3(BJ)": 2.7, "r²SCAN-D4": 3.6, "ωB97M(2)": 1.3, "CCSD(T)": 1.6}, "spread_across_methods_in_powers_of_ten": 2.3, "in_ωB97M-V": {"set_by": "the products' parting", "ΔH_kJ_per_mol": 216, "log10_of_the_prefactor_of_exp(−ΔH/RT)_per_s": 19.2}}}, "species": [{"species": "Pt(EtCp)Me3", "name": "(ethylcyclopentadienyl)trimethylplatinum", "formula": "C10H18Pt", "spin": "singlet", "spins_tried": ["singlet", "triplet", "quintet"], "starts_relaxed": {"by the learned potential": 46, "by DFT, until clearly higher": 9}, "in_PBE0-D3(BJ)": {"bonds_to_the_centre": [{"ligand": "EtCp", "count": 1, "binds": "by 5 of its 5 possible donor atoms", "distances_Å": {"Pt–C": [2.303, 2.304, 2.307, 2.309, 2.328]}, "sum_of_those_bonds'_orders": 0.84, "ligand's_intrinsic_charge_e": -0.4}, {"ligand": "Me", "count": 3, "distances_Å": {"Pt–C": 2.051}, "bond_order": 0.71, "relaxed_force_constant_N_per_m": 253, "ligand's_intrinsic_charge_e": -0.21}], "angles_degrees": {"C–Pt–C": [85], "C–Pt–EtCp": [128, 129]}, "centre's_charge_e": {"intrinsic": 1.02, "Bader": 0.53}, "dipole_moment_D": 2.0, "highest_filled_level_eV": -6.2, "orbital_gap_eV": 5.95, "zero_point_energy_kJ_per_mol": 660.1, "entropy_at_298_K_J_per_mol_K": 502, "strongest_harmonic_infrared_bands_[cm⁻¹,km/mol]": [[811, 65], [3039, 162], [3126, 95], [3134, 35], [3146, 62]], "atoms_Å": "Pt 0.000 0.000 0.000; C 0.280 -1.651 1.589; C 0.732 -2.180 0.359; C 2.111 -2.653 0.031; C 3.179 -2.172 0.997; C -0.390 -2.207 -0.531; C -1.523 -1.724 0.175; C -1.119 -1.364 1.480; H 0.886 -1.492 2.467; H 2.102 -3.748 0.008; H 2.358 -2.336 -0.986; H 3.002 -2.548 2.006; H 3.200 -1.081 1.045; H 4.165 -2.516 0.685; H -0.381 -2.577 -1.545; H -2.517 -1.613 -0.230; H -1.752 -0.973 2.261; C 1.518 0.606 -1.238; H 1.631 1.690 -1.245; H 1.315 0.267 -2.255; H 2.454 0.161 -0.892; C -1.165 1.276 -1.104; H -2.011 1.607 -0.500; H -0.605 2.150 -1.435; H -1.535 0.745 -1.983; C 0.471 1.660 1.112; H -0.238 1.750 1.936; H 1.479 1.551 1.516; H 0.430 2.570 0.515"}}, {"species": "Pt(EtCp)Me2", "name": "(ethylcyclopentadienyl)dimethylplatinum", "formula": "C9H15Pt", "spin": "doublet", "⟨S²⟩_in_ωB97M-V": 0.755, "spins_tried": ["doublet", "quartet"], "starts_relaxed": {"by the learned potential": 38, "by DFT, until clearly higher": 5}, "in_PBE0-D3(BJ)": {"bonds_to_the_centre": [{"ligand": "EtCp", "count": 1, "binds": "by 5 of its 5 possible donor atoms", "distances_Å": {"Pt–C": [2.287, 2.296, 2.306, 2.311, 2.312]}, "sum_of_those_bonds'_orders": 1.14, "ligand's_intrinsic_charge_e": -0.27}, {"ligand": "Me", "count": 2, "distances_Å": {"Pt–C": 2.039}, "bond_order": 0.76, "relaxed_force_constant_N_per_m": 255, "ligand's_intrinsic_charge_e": -0.27}], "angles_degrees": {"C–Pt–C": [85], "C–Pt–EtCp": [137]}, "centre's_charge_e": {"intrinsic": 0.81, "Bader": 0.42}, "centre's_intrinsic_spin_population": 0.53, "dipole_moment_D": 2.53, "highest_filled_level_eV": -5.34, "orbital_gap_eV": 2.79, "zero_point_energy_kJ_per_mol": 557.5, "entropy_at_298_K_J_per_mol_K": 485, "strongest_harmonic_infrared_bands_[cm⁻¹,km/mol]": [[810, 73], [3028, 53], [3033, 50], [3114, 31], [3125, 78]], "atoms_Å": "Pt 0.000 0.000 0.000; C 0.182 2.038 1.021; C 0.949 2.098 -0.188; C 0.693 3.017 -1.334; C 1.103 2.458 -2.686; C 1.999 1.148 -0.061; C 1.897 0.531 1.210; C 0.762 1.080 1.878; H -0.694 2.633 1.230; H 1.228 3.956 -1.147; H -0.370 3.273 -1.342; H 2.175 2.260 -2.728; H 0.581 1.521 -2.889; H 0.868 3.164 -3.483; H 2.752 0.936 -0.804; H 2.542 -0.243 1.593; H 0.411 0.805 2.860; C -1.849 -0.777 0.368; H -2.339 -0.231 1.176; H -2.479 -0.734 -0.523; H -1.757 -1.827 0.658; C 0.044 -1.284 -1.586; H -0.727 -1.009 -2.310; H 1.017 -1.256 -2.080; H -0.160 -2.308 -1.263"}}, {"species": "Me", "name": "methyl radical", "formula": "CH3", "smiles": "[CH3]", "spin": "doublet", "⟨S²⟩_in_ωB97M-V": 0.753}], "run_times": ["search over shapes, conformers and spins, with the learned potential OrbMol-v2, 3 runs (4 to 29 atoms): 14 to 257 s each on 4 vCPUs (AMD EPYC, Intel Xeon).", "PBE0-D3(BJ) relaxations and vibrations, in the DFT code, 2 runs (25 to 29 atoms): 818 to 957 s each on 16 vCPUs (AMD EPYC).", "single points in four functionals, with PBE0's charges and bond orders, in the DFT code, 2 runs (25 to 29 atoms): 187 to 283 s each on 16 vCPUs (AMD EPYC).", "PBE0-D3(BJ) relaxations and vibrations, in the DFT code (4 atoms): 14 s on 4 vCPUs (Intel Xeon).", "single points in four functionals, with PBE0's charges and bond orders, in the DFT code (4 atoms): 15 s on 4 vCPUs (AMD EPYC).", "PBE0 single points without and with spin–orbit coupling, in the DFT code, 2 runs (25 to 29 atoms): 51 to 155 s each on 8 vCPUs (AMD EPYC).", "CCSD(T) in a triple-zeta basis, and MP2 in a quadruple-zeta one, in the DFT code, 2 runs (25 to 29 atoms): 69 to 134 s each on one H200.", "PBE0 single points without and with spin–orbit coupling, in the DFT code (4 atoms): 3 s on 4 vCPUs (AMD EPYC).", "CCSD(T) in a triple-zeta basis, and MP2 in a quadruple-zeta one, in the DFT code (4 atoms): 4 s on 4 vCPUs (AMD EPYC).", "PBE0-D3(BJ) single points of the two unrelaxed fragments, in the DFT code (25 atoms): 32 s on 8 vCPUs (AMD EPYC)."]}